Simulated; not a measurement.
{"formula": "LaVO4", "space_group": "P2_1/c", "property": "relaxed structure and ground state", "method": {"name": "optB88-vdW", "program": "VASP 6.6.1", "in_general": "The crystal is relaxed with density functional theory in VASP, a plane-wave PAW code, using optB88-vdW, a nonlocal van der Waals functional, with spin. DFT starts from a learned potential's guess (PET-MAD or PET-OMat) where that lies near the starting structure, and from the starting structure too where the guess goes far. A few collinear magnetic orders are tried wherever a moment survives, and the relaxation keeps the starting symmetry unless such an order lowers it. All this is at 0 K, for perfectly ordered crystals, without zero-point energy, spin–orbit coupling or a Hubbard U. VASP gives the energies, forces and stresses, and our own optimiser moves the atoms and the cell, with the stress corrected for the finite cutoff."}, "values": {"volume_Å3_per_atom": 14.0, "density_g_per_cm3": 5.02, "formation_energy_eV_per_atom": -3.289, "band_gap_eV": 3.46, "least_direct_gap_eV": 3.54, "magnetic_order": "none"}, "structure": {"cell": {"a": 6.745, "b": 7.302, "c": 8.415, "beta": 125.87}, "sites": [["La", "4e", 0.1742, 0.156, 0.2764], ["V", "4e", 0.3151, 0.6645, 0.1995], ["O", "4e", 0.1129, 0.6547, 0.6135], ["O", "4e", 0.181, 0.0025, 0.7543], ["O", "4e", 0.3437, 0.6051, 0.0178], ["O", "4e", 0.3879, 0.2198, 0.1162]], "relaxed_in": "optB88-vdW", "starting_structure": "a measured one from the Crystallography Open Database", "before_relaxation": {"space_group": "P2_1/c", "cell": {"a": 6.725, "b": 7.283, "c": 8.399, "beta": 125.8}, "sites": [["La", "4e", 0.1726, 0.1572, 0.2762], ["V", "4e", 0.3143, 0.6648, 0.1992], ["O", "4e", 0.1102, 0.6564, 0.6143], ["O", "4e", 0.1829, 0.0021, 0.7554], ["O", "4e", 0.3413, 0.605, 0.0171], ["O", "4e", 0.3902, 0.2205, 0.1179]]}}, "measured": ["Measured at an unlisted temperature: a = 6.725 Å, b = 7.283 Å, c = 8.399 Å and β = 125.80° (Journal of Applied Crystallography, 2010; COD 2300278). The relaxed volume is 0.7% larger. In the measured cell, the relaxed fractional coordinates put every atom within 0.03 Å of its measured place."], "notes_on_the_results": {"notes": ["Relaxed LaVO₄: space group P2_1/c, 24 atoms in the primitive cell, 14.00 Å³ per atom, 5.02 g/cm³", "Neighbours: La has 9 O at 2.50 to 2.94 Å [1 more O at 3.35 Å]. V has 4 O (1 at 1.71, 2 at 1.72 and 1 at 1.73 Å) [VO₄ tetrahedron, angles 101 to 116°]. O1 has 1 V at 1.72 Å and 3 La (1 at 2.56, 1 at 2.66 and 1 at 2.94 Å). O2 has 1 V at 1.73 Å and 2 La at 2.50 and 2.53 Å. O3 has 1 V at 1.71 Å and 2 La at 2.52 and 2.67 Å. O4 has 1 V at 1.72 Å and 2 La at 2.50 and 2.53 Å. The shortest La–V distance is 3.33 Å.", "Formation energy: −3.289 eV per atom, from double hcp La (space group P6_3/mmc), bcc V (space group Im-3m) and O₂ molecules.", "Magnetism: no moments survive from a start with parallel spins.", "Band gap (optB88-vdW): 3.46 eV, indirect, from the zone-boundary point k = (0.5, 0, 0) to a point near k = (0.5, 0.37, −0.01). The least direct gap is 3.54 eV, at a point near k = (0.33, 0.11, 0.2). Here k is in the reciprocal axes of the conventional cell."]}, "run_times": {"this_calculation": ["The learned potential PET-OMat, first guess at the structure, which DFT may not use (24 atoms): 13 s on 4 vCPUs (AMD EPYC).", "VASP, optB88-vdW single point, 2 runs (24 atoms): 2.5 min (16 k-points, spin-polarised, light settings) and 4.5 min (60 k-points) on 32 vCPUs.", "The learned potential PET-OMat, finite-difference Hessian to precondition DFT's relaxation (24 atoms): 14 s on 4 vCPUs (Intel Xeon).", "VASP, optB88-vdW relaxation (24 atoms, 16 k-points, 4 steps): 6.2 min on 32 vCPUs (Intel Xeon).", "VASP, optB88-vdW single point with band energies (24 atoms, 36 k-points, bands at 150 k-points): 18 min on 32 vCPUs (Intel Xeon).", "Together these used 17 vCPU-hours."]}}